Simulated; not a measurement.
{"material": "amorphous Ti₃₀Mg₂₈Zr₂₃N₁₉", "nominal_atomic_percent": {"Mg": 28.0, "N": 19.0, "Ti": 30.0, "Zr": 23.0}, "how_its_cells_were_made": "The learned potential PET-MAD-S 1.6 cooled 6 melts of about 100 atoms (starting temperature 2900 to 3400 K) at 64 to 580 K/ps, with its pressure corrected to DFT's, to 45% of their starting temperature, and then to 300 K in a few ps. VASP, in r²SCAN at one k-point, without spin, then relaxed each glass's atoms and volume at 0 K. Springs keep nitrogen atoms from pairing while a cell is hot, so a real melt might lose that nitrogen as gas. So fast a quench leaves more disorder than a real glass has, and the composition may really crystallise or unmix.", "cell": "Number 6 of 6. One cell's values scatter about the glass's.", "atoms_in_the_cell": {"Mg": 29, "N": 20, "Ti": 31, "Zr": 24}, "structure": {"method": "A learned potential's quench, relaxed in r²SCAN by VASP.", "cubic_cell_side_angstrom": 12.299, "positions_angstrom": {"Mg": [[3.81, 10.28, 9.29], [9.9, 7.48, 1.91], [1.09, 10.39, 8.12], [2.86, 2.98, 9.29], [1.72, 9.52, 1.74], [11.55, 0.04, 3.0], [12.29, 11.44, 5.62], [5.9, 11.51, 3.65], [11.36, 9.48, 3.42], [2.97, 4.5, 3.39], [9.62, 0.37, 0.61], [5.53, 2.65, 11.14], [7.25, 1.32, 1.92], [2.83, 0.44, 10.54], [10.05, 2.56, 2.71], [1.24, 1.91, 5.08], [8.54, 7.94, 11.73], [5.44, 2.6, 7.81], [11.97, 4.34, 4.29], [1.67, 8.88, 5.06], [0.75, 2.43, 2.22], [11.03, 5.01, 1.44], [0.11, 7.41, 7.46], [0.47, 1.06, 7.97], [4.07, 8.82, 3.26], [8.76, 3.66, 0.09], [10.98, 10.06, 0.39], [1.34, 10.1, 11.07], [3.1, 3.66, 6.31]], "N": [[3.46, 6.5, 9.64], [6.01, 10.21, 0.34], [9.73, 0.41, 9.43], [11.96, 7.05, 10.71], [9.44, 9.6, 8.56], [7.67, 10.0, 3.77], [10.38, 3.65, 7.0], [9.31, 6.79, 5.54], [6.35, 2.37, 5.74], [6.68, 6.69, 4.66], [2.8, 11.42, 1.61], [12.04, 5.73, 6.15], [6.65, 6.62, 8.5], [3.45, 4.52, 1.14], [4.45, 8.52, 6.19], [2.15, 6.44, 12.0], [4.81, 6.76, 12.04], [10.43, 7.11, 8.35], [11.96, 4.25, 9.62], [4.4, 12.29, 5.3]], "Ti": [[8.25, 1.49, 10.41], [4.58, 6.8, 5.42], [3.5, 6.59, 1.41], [9.82, 8.43, 6.79], [8.43, 0.61, 7.82], [7.4, 6.51, 6.56], [8.55, 8.17, 4.25], [5.78, 8.36, 7.78], [7.85, 2.11, 4.5], [11.25, 7.01, 4.81], [6.28, 9.64, 10.65], [4.01, 10.59, 0.11], [1.62, 6.0, 5.64], [10.08, 5.64, 7.0], [3.25, 7.97, 11.2], [6.6, 5.87, 0.01], [6.51, 12.03, 12.05], [3.84, 5.17, 11.35], [4.35, 10.44, 6.16], [6.18, 0.42, 6.2], [1.39, 0.08, 0.73], [10.43, 11.3, 7.99], [0.46, 7.45, 0.11], [1.44, 4.95, 0.87], [2.82, 2.77, 0.27], [6.3, 9.02, 5.03], [5.51, 7.14, 10.14], [0.77, 6.84, 2.92], [6.41, 6.75, 2.73], [8.37, 7.77, 9.0], [5.51, 8.34, 0.67]], "Zr": [[8.66, 5.21, 4.01], [3.01, 7.78, 7.89], [7.78, 9.98, 1.68], [4.59, 1.86, 4.21], [10.45, 5.75, 10.18], [4.73, 5.48, 8.04], [5.92, 0.0, 9.18], [8.14, 3.37, 7.02], [0.23, 4.04, 7.48], [11.18, 8.77, 9.7], [1.3, 5.77, 10.08], [5.44, 3.87, 1.71], [2.78, 11.73, 3.78], [8.77, 10.85, 10.3], [7.4, 4.86, 9.54], [4.33, 0.81, 1.33], [11.59, 0.08, 10.55], [10.47, 1.89, 5.85], [3.18, 0.52, 7.07], [5.98, 4.42, 4.99], [10.4, 2.59, 9.01], [12.28, 3.02, 11.42], [8.83, 11.4, 4.83], [7.61, 10.27, 7.44]]}}, "density": {"method": "The volume that VASP's r²SCAN gave after the learned potential's quench.", "known_error": "Against 31 measured amorphous metals it was 3% high on average, and its root-mean-square error in a change was 9%.", "g_per_cm3": 4.16}, "resistivity": {"method": "Calculated by the Kubo–Greenwood formula, in r²SCAN without spin, by our plane-wave PAW DFT code, at 500 eV on a shifted 3×3×3 mesh. The formula's delta function is broadened to a half-width of 0.1 eV at 1/e of its height. The conductivity is averaged over the axes. The structure is VASP's relaxed one, with no thermal motion, so the temperature enters only by the Fermi function. Spin–orbit coupling, localisation beyond the cell, and a real sample's impurities, voids and surfaces are left out.", "known_error": "It narrowly missed our bar on 93 measured amorphous metals with under 40% of Mn, Fe and Co. It was about 10% low on average, and the root-mean-square error of the logarithm was 26% (32% among films), against 53% for one constant. By a split made afterwards, the 71 that are based on transition metals give 21% against 28%, with 83% of clearly different pairs in the right order, where our bar is 85%. All ten that measure over 300 µΩ cm came out at 0.4 to 0.7 of that. Only one of the 93 held nitrogen, and none was a boride or phosphide of an early transition metal.", "cautions": ["Some of these results are doubtful; see the notes after them."], "at_300_k_microohm_cm": 212.0, "at_other_broadenings_microohm_cm": {"0.05 eV": 228.0, "0.2 eV": 205.0, "0.4 eV": 197.0}, "notes_on_the_results": {"cautions": ["In this cell, the program found no broadening at which the conductivity is level at 300 K.", "The ten checked alloys that were calculated at over 200 µΩ cm came out at 0.5 to 1.4 of their measured values, and mostly too low."]}}, "density_of_states": {"method": "Our sums over the same levels, in r²SCAN without spin, by our plane-wave PAW DFT code, each broadened by exp(−x²/s²) with s = 0.15 eV, and counting both spins.", "known_error": "It wasn't checked against measurements. A measured Sommerfeld coefficient is larger than the bare one, by the electrons' coupling to vibrations and spins.", "at_the_fermi_level_per_ev_and_atom": 0.74}, "run_times": ["r²SCAN ground state and Kubo–Greenwood sums in our DFT code (104 atoms): 240 s on 16 vCPUs (AMD EPYC)."]}